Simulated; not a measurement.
{"formula": "K2Hg3Sn2S8", "space_group": "Aea2", "property": "the gap in a hybrid made for molecules, with unscreened exchange at long range", "method": {"name": "a long-range corrected hybrid, starting from the crystal as relaxed in r²SCAN+rVV10", "program": "dft", "settings": {"hybrid": "CAM-B3LYP"}, "run_in": "CAM-B3LYP", "as_run": ["The DFT code calculated the crystal as relaxed in r²SCAN+rVV10, with no atom moved, in CAM-B3LYP, which has 19% exact exchange at short range and 65% at long range, with parameters fitted to molecules."], "in_general": "CAM-B3LYP (Yanai et al., 2004) and LC-ωPBE (Vydrov and Scuseria, 2006) lack a crystal's screening. Spin–orbit coupling and zero-point motion are left out. Allowing for those, in our tests CAM-B3LYP's gaps were 1 to 3 eV too wide in semiconductors and main-group oxides, and LC-ωPBE's 4 to 5, reaching 5 and 7 with partly filled d shells. CAM-B3LYP was within about 1 eV in alkali halides and alkaline-earth fluorides. The DFT code gives the levels and the moments. Our own scripts find the band edges, taking levels between the k-mesh's points from a like hybrid of shorter range."}, "notes": ["The DFT code calculated the crystal as relaxed in r²SCAN+rVV10, with no atom moved, in CAM-B3LYP, which has 19% exact exchange at short range and 65% at long range, with parameters fitted to molecules."], "values": {"band_gap_by_CAM-B3LYP_in_eV": 4.71}, "structure": {"cell": {"a": 19.596, "b": 9.959, "c": 8.32}, "sites": [["K", "8b", 0.1203, 0.213, 0], ["Hg", "4a", 0, 0, 0.3497], ["Hg", "8b", 0.2448, 0.4648, 0.1837], ["Sn", "8b", 0.1315, 0.2188, 0.5017], ["S", "8b", 0.0275, 0.2308, 0.3432], ["S", "8b", 0.124, 0.0163, 0.6608], ["S", "8b", 0.1331, 0.4212, 0.6614], ["S", "8b", 0.2308, 0.2158, 0.343]], "relaxed_in": "r²SCAN+rVV10", "starting_structure": "a measured one from the Crystallography Open Database"}, "notes_on_the_results": {"notes": ["Band gap (CAM-B3LYP): 4.71 eV, indirect, from the zone-boundary point k = (0, 1, 0) to Γ. The least direct gap is 5.56 eV, at Γ. r²SCAN+rVV10's own gap is 1.55 eV, and its least direct gap is 2.23 eV. Here k is in the reciprocal axes of the conventional cell."]}, "run_times": {"this_calculation": ["CAM-B3LYP single point (30 atoms, 16 k-points): 3.2 min on 32 vCPUs (Intel Xeon).", "The DFT code, double-range-separated hybrid single point with band energies (30 atoms, 16 k-points, bands at 4 k-points): 5.5 min on 32 vCPUs (AMD EPYC).", "Together these used 4.6 vCPU-hours."]}}